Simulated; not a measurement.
{"formula": "BaTb2PdO5", "space_group": "P4/mbm", "property": "lattice thermal conductivity", "of": {"temperature_K": 300}, "method": {"name": "the phonons' Boltzmann equation with three-phonon, four-phonon and isotope scattering, and wave-like tunnelling between branches, on forces from r²SCAN", "program": "Our DFT code, phono3py 4.13 and FourPhonon 1.3, with our own scripts for the force constants", "known_error": "In our test of r²SCAN near 300 K on 44 crystals that are bonded in three dimensions, it lay typically 13% above single crystals' measured values and 50% above polycrystals', and one in ten was off by a factor of 2."}, "notes": ["The conductivity is a mean over directions, for the perfect lattice as it is at 0 K, whether or not that survives to this temperature.", "The force constants were fitted to the forces in 66 randomly displaced supercells, with Born charges found by perturbation theory in our DFT code with r²SCAN.", "The strongest bonds set the cubic forces' share, which says little of a loosely held atom.", "The carriers' medians are weighted by the heat that each mode carries, and that of the free path needn't be the product of the other two. These medians follow whichever modes still carry the heat, so more scattering can raise them.", "Branches are counted from the lowest at each wavevector.", "The phonons' mesh has 441 wavevectors, and a listed mode's share of the heat is that of all its equivalent wavevectors together. The modes nearest Γ also stand for the longer waves that the mesh misses, so their shares, and those of the lowest frequencies, depend on the mesh.", "Tunnelling between branches is in the conductivity, and is left out of the shares of the heat and of the medians.", "The 4f levels of Tb, which scatter phonons and hold heat in a real crystal, are left out.", "Wavevectors q are in the reciprocal axes of the conventional cell.", "Our tests of these vibrations against measurement had no crystal with a partly filled 4f shell in the core.", "The remaining notes are on the crystal's structure and ground state.", "Tb is calculated as trivalent, with its 4f electrons held in the core, so their moment and levels are left out. Its PAW file is pslibrary's, regenerated with an added f projector that was set by agreement with VASP.", "Tb's filled 4f level can really lie above the anions' bands, and narrow the gap greatly.", "The gap in r²SCAN is usually too narrow, unless a real 4f level lies inside it."], "values": {"conductivity_W_per_m_K": 3.3, "conductivity_by_axis_W_per_m_K": {"a": 3.0, "b": 3.0, "c": 3.9}, "isotopically_pure_conductivity_W_per_m_K": 3.3, "conductivity_in_100_nm_grains_W_per_m_K": 2.7, "conductivity_by_axis_within_one_100_nm_grain_W_per_m_K": {"a": 2.5, "b": 2.5, "c": 3.1}, "frequency_below_which_heat_is_carried_in_100_nm_grains_cm-1": {"50%": 83, "90%": 328}, "percent_of_heat_by_the_lowest_three_branches_in_100_nm_grains": 48, "lattice_thermal_diffusivity_mm2_per_s": 1.3, "isochoric_heat_capacity_MJ_per_m3_K": 2.48, "heat_carriers": {"median_free_path_nm": 11, "median_speed_km_per_s": 2.5, "median_lifetime_ps": 4.7, "percent_of_heat_capacity_that_carries_half_the_heat": 1.5}, "frequency_below_which_heat_is_carried_cm-1": {"50%": 63, "90%": 287}, "percent_of_heat_by_frequency_cm-1": {"0 to 50": 39, "50 to 100": 25, "100 to 150": 13, "150 to 200": 6, "200 to 250": 4, "250 to 300": 2, "300 to 350": 2, "350 to 400": 2, "400 to 450": 1, "over 450": 4}, "percent_of_heat_by_branch": {"1": 16, "2": 22, "3": 20, "4": 1, "5": 3, "6": 1, "7 to 54": 37}, "modes_that_carry_the_most_heat": [{"branch": 3, "at": "q = (0, 0, 1/9)", "equivalent_wavevectors": 2, "frequency_cm-1": 36, "speed_km_per_s": 5.6, "lifetime_ps": 35, "percent_of_heat": 4.6}, {"branch": 2, "at": "q = (1/7, 0, 1/9)", "equivalent_wavevectors": 8, "frequency_cm-1": 30, "speed_km_per_s": 3.0, "lifetime_ps": 28, "percent_of_heat": 4.0}, {"branch": 3, "at": "q = (1/7, 0, 1/9)", "equivalent_wavevectors": 8, "frequency_cm-1": 49, "speed_km_per_s": 4.9, "lifetime_ps": 10, "percent_of_heat": 3.9}, {"branch": 3, "at": "q = (1/7, 0, 0)", "equivalent_wavevectors": 4, "frequency_cm-1": 37, "speed_km_per_s": 4.9, "lifetime_ps": 14, "percent_of_heat": 3.4}, {"branch": 2, "at": "q = (1/7, 0, 0)", "equivalent_wavevectors": 4, "frequency_cm-1": 23, "speed_km_per_s": 3.0, "lifetime_ps": 30, "percent_of_heat": 2.8}, {"branch": 1, "at": "q = (1/7, 0, 1/9)", "equivalent_wavevectors": 8, "frequency_cm-1": 28, "speed_km_per_s": 2.8, "lifetime_ps": 18, "percent_of_heat": 2.3}, {"branch": 3, "at": "q = (1/7, 1/7, 1/9)", "equivalent_wavevectors": 8, "frequency_cm-1": 62, "speed_km_per_s": 4.6, "lifetime_ps": 7.2, "percent_of_heat": 2.3}, {"branch": 2, "at": "q = (1/7, 1/7, 1/9)", "equivalent_wavevectors": 8, "frequency_cm-1": 37, "speed_km_per_s": 2.9, "lifetime_ps": 17, "percent_of_heat": 2.1}], "heat_capacity_weighted_anharmonic_linewidth_percent_of_frequency": 2.9, "cubic_forces_at_classical_thermal_displacements_percent_of_harmonic": 15, "four_phonon_percent_of_heat_carrying_phonons_scattering": 8, "tunnelling_percent_of_conductivity": 13}, "structure": {"cell": {"a": 6.547, "c": 5.864}, "sites": [["Ba", "2a", 0, 0, 0], ["Tb", "4h", 0.1729, 0.6729, 0.5], ["Pd", "2d", 0, 0.5, 0], ["O", "2b", 0, 0, 0.5], ["O", "8k", 0.3592, 0.8592, 0.2577]], "relaxed_in": "r²SCAN", "starting_structure": "a measured one from the Crystallography Open Database"}, "ground_state": {"method": "r²SCAN", "program": "our DFT code", "energy_above_hull_meV_per_atom": 0, "magnetic_order_without_4f_moments": "none"}, "notes_on_the_results": {"notes": ["The conductivity would be 8% higher without four-phonon scattering, and unchanged in the relaxation-time approximation.", "Our own correction for the longest sound waves, which phono3py's mesh samples poorly, gives 11% of the conductivity.", "The grains' walls are taken to scatter every phonon. The conductivity in grains includes 0.44 W/(m K) of tunnelling, which was calculated again with the walls' scattering added to the modes' widths. The values by axis within one grain include tunnelling.", "Tunnelling isn't calculated again for the mean values without four-phonon scattering and with one isotope of each element, but is held at 0.44 W/(m K).", "By the fitted force constants, the lowest optical mode at Γ is 76 cm⁻¹, moving the atoms mostly perpendicular to c, with 100% of its kinetic energy on Tb; and the lowest mode of the waves that double the cell, at X, is 64 cm⁻¹, moving the atoms mostly along c, with 46% of its kinetic energy on Ba and 41% on Tb. A mode can be low because its atoms are heavy, so these shares needn't show which atom is held most loosely.", "A separate calculation of its harmonic spectrum, by frozen waves, found no imaginary mode at its own wavevectors."]}, "run_times": {"this_property": ["Drawing of randomly displaced supercells: 2 s on 4 vCPUs (AMD EPYC).", "Our DFT code, r²SCAN single point, 64 runs: from 8 s (72 atoms, 4 k-points) to 31 s (90 atoms, 2×2×2 k-mesh) on 16 vCPUs, summing to 17 min.", "Our DFT code, r²SCAN single point, 6 runs (54 atoms): from 24 s to 33 s (both of those: 6 k-points) on 4 vCPUs (AMD EPYC), summing to 2.8 min.", "Our DFT code, r²SCAN DFPT permittivity and Born charges with their ground state (18 atoms, 54 k-points, 96-point k-mesh for the field's response in a reduced basis): 1.7 min on 16 vCPUs (AMD EPYC).", "phono3py and FourPhonon, phonon Boltzmann transport with three-phonon scattering and randomly sampled four-phonon processes, after a fit of force constants to given forces (18 atoms, 441 three-phonon q-points): 4.2 min on 16 vCPUs (Intel Xeon).", "Together these used 6.2 vCPU-hours."]}}